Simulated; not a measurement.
{"formula": "Ba3Cu2Ga2", "space_group": "C2/m", "property": "Bader charges", "method": {"name": "r²SCAN, with Bader's analysis of the density", "program": "our DFT code", "known_error": "In our tests on over 100 crystals, our DFT code's and VASP's mean charges of an element differed by 0.01 e in the median, and by about 0.3 e at most, in perchlorates, where our DFT code's match a calculation with all the electrons."}, "notes": ["Sites are numbered by element in the order of the structure's list, and are given only where an element's atoms differ by 0.05 e or more.", "A Bader charge is not an oxidation state: in a salt it's usually smaller, and in an alloy it also counts how the atoms share the space.", "Our own script averages the atoms' charges, and gives any maximum of the density on a bond between two like atoms of a non-metal or metalloid to those atoms.", "Electrons between the atoms, as in an electride, count as an atom's unless the density has a maximum there."], "structure": {"cell": {"a": 11.614, "b": 4.97, "c": 8.018, "beta": 112.02}, "sites": [["Ba", "2a", 0, 0, 0], ["Ba", "4i", 0.1984, 0, 0.6527], ["Cu", "4i", 0.3036, 0, 0.0774], ["Ga", "4i", 0.4992, 0, 0.654]], "relaxed_in": "r²SCAN", "starting_structure": "a calculated one from the Alexandria database"}, "values": {"mean_charges_e": {"Ba": 1.12, "Cu": -0.71, "Ga": -0.97}, "charges_of_unlike_sites_e": {"Ba1": 1.19, "Ba2": 1.08}, "mean_basin_volumes_Å3": {"Ba": 31.4, "Cu": 25.4, "Ga": 34.7}}, "ground_state": {"method": "r²SCAN", "program": "our DFT code", "energy_above_hull_meV_per_atom": 88, "magnetic_order": "none"}, "run_times": {"this_property": ["Our DFT code, r²SCAN single point with Bader charges (7 atoms, 450 k-points): 12 s on 16 vCPUs (AMD EPYC)."]}}